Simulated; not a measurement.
{"formula": "CoPt7", "space_group": "Fm-3m", "property": "magnetic moments under pressure", "method": {"name": "r²SCAN, from cells of slightly less and more volume with the shape and atoms relaxed, at 0 K", "program": "dft", "known_error": "In our tests of r²SCAN on three strongly magnetic metals, the net moment's fall with pressure was within 12% of the measured one in two of them, but three times too small in YFe₂, and in 29 crystals whose d ln m/d ln V was 1 or more, another meta-GGA found no magnetic order in half, and typically differed by a factor of two in the rest."}, "notes": ["The values leave out spin–orbit coupling.", "The remaining notes are on the crystal's structure and ground state.", "r²SCAN puts the magnetic metals Cr, Fe and Co too low in energy beside many of their compounds, so one that has been made can seem unstable, most of all where that element is among its competing phases.", "r²SCAN can give a metal moments that are too large, or that the real one lacks, and can choose the wrong order."], "caution": "Some of these results are doubtful; see the notes after them.", "values": {"log_moment_slope_with_log_volume": 1.26, "hydrostatic_bulk_modulus_GPa": 257}, "structure": {"cell": {"a": 7.821}, "sites": [["Co", "4a", 0, 0, 0], ["Pt", "4b", 0.5, 0.5, 0.5], ["Pt", "24d", 0, 0.25, 0.25]], "relaxed_in": "r²SCAN", "starting_structure": "a calculated one from the Alexandria database"}, "ground_state": {"method": "r²SCAN", "program": "dft", "energy_above_hull_meV_per_atom": 3, "magnetic_order": "ferromagnetic"}, "notes_on_the_results": {"notes": ["With 2% less and more volume (steps of 0.02 in ln V), and the shape and atoms relaxed, in the same magnetic order, the pressure changes by +5.41 and −4.86 GPa, which is a bulk modulus of 257 GPa.", "The integral of the spin density's size, which is 0.63 μB per atom, changes by −2.56% when squeezed and by +2.48% when stretched, so d ln m/d ln V is 1.26. The net moment changes by −0.115 and +0.110 μB per formula unit.", "Its elastic constants didn't settle whether the structure is mechanically stable, and these results are for it with its symmetry kept."]}, "run_times": {"this_property": ["r²SCAN relaxation in a fixed cell, 3 runs (8 atoms, 9×9×9 k-mesh, spin-polarised, 1 step): 8 to 9 s each on 16 vCPUs (AMD EPYC), summing to 26 s."]}}